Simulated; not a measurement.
{"formula": "CsK2WF6", "space_group": "P2_1/c", "property": "relaxed structure and formation energy", "method": {"name": "r²SCAN+U (U = 3 eV on W)", "program": "dft", "known_error": "On oxides and halides with a U in our tests, it missed measured formation enthalpies by 0.03 eV per atom and volumes by 1% on average. Its competing phases and elements may have used any of our builds. Put on one zero, their energies agreed within 0.13 meV per atom in nine of ten, but about one magnetic run in fifty ended in another state."}, "notes": ["The values with spin–orbit coupling rest on a further run, with no atom moved and the spins started along c. All the others leave it out.", "The hull is built from a list of measured and predicted phases of these elements, in the same method. Most of those were relaxed by a learned potential and then loosely by DFT, which in a few left the potential's cell as it was.", "The energies of the metals with a U, and of O₂, F₂ and Cl₂, each have a shift that is fitted to measured formation enthalpies.", "In our tests on fluorides of Cr and Co, the method favoured the metal's higher valence by about 0.2 eV per metal atom, which bears on the energy above the hull.", "A label such as F1 counts that element's sites, in the structure's order.", "The formation energy is relative to bcc Cs, bcc K, W's fitted energy and F₂'s fitted energy.", "Our list of phases has no other structure of this formula, so none was compared.", "The formation energy isn't corrected for spin–orbit coupling.", "The gap in r²SCAN+U may be too narrow, but a U on Mo or W can also open a gap in a crystal that is really a metal.", "The magnetic orders were compared without spin–orbit coupling, which is strong on W, and can change which is lowest.", "r²SCAN+U can choose the wrong magnetic order, or give one to a crystal that really has none."], "caution": "Some of these results are doubtful; see the notes after them.", "structure": {"cell": {"a": 6.388, "b": 6.857, "c": 10.833, "beta": 124.75}, "sites": [["Cs", "2a", 0, 0, 0], ["K", "4e", 0.2193, 0.0268, 0.7266], ["W", "2d", 0.5, 0, 0.5], ["F", "4e", 0.1997, 0.1452, 0.4829], ["F", "4e", 0.2295, 0.7186, 0.8757], ["F", "4e", 0.4408, 0.1324, 0.309]], "relaxed_in": "r²SCAN+U (U = 3 eV on W)", "before_relaxation": {"source": "a calculated one from the Alexandria database", "space_group": "P2_1/c", "cell": {"a": 6.474, "b": 6.927, "c": 11.205, "beta": 124.13}, "sites": [["Cs", "2a", 0, 0, 0], ["K", "4e", 0.2199, 0.0302, 0.7249], ["W", "2d", 0.5, 0, 0.5], ["F", "4e", 0.193, 0.1457, 0.4784], ["F", "4e", 0.246, 0.7333, 0.8874], ["F", "4e", 0.4251, 0.1196, 0.3041]]}}, "values": {"formation_energy_eV_per_atom": -2.86, "energy_above_hull_meV_per_atom": 37, "band_gap_eV": 2.92, "gap_is_direct": false, "least_direct_gap_eV": 2.98, "density_g_per_cm3": 4.34, "volume_Å3_per_atom": 19.49, "magnetic_order": "ferromagnetic", "kind_of_order_is_decided_in_this_method": false, "net_moment_μB_per_formula_unit": 3.0, "band_gap_with_spin_orbit_eV": 2.82, "dimensions_of_bonding": 3, "is_polar": false, "nearest_neighbours_Å": {"W–F": 2.07, "K–F": 2.6, "Cs–F": 2.8}, "neighbours": {"Cs": "6 F (2 at 2.80, 2 at 3.03 and 2 at 3.15 Å) [4 more F at 3.76 to 3.87 Å]", "K": "6 F at 2.60 to 2.75 Å", "W": "6 F (2 at 2.07, 2 at 2.09 and 2 at 2.10 Å) [WF₆ octahedron, angles 84 to 96°]", "F1": "1 W at 2.07 Å, 2 K at 2.60 and 2.69 Å and 1 Cs at 2.80 Å", "F2": "1 W at 2.10 Å, 2 K at 2.64 and 2.75 Å and 1 Cs at 3.15 Å", "F3": "1 W at 2.09 Å, 2 K at 2.61 and 2.65 Å and 1 Cs at 3.03 Å"}, "shortest_distances_of_other_pairs_Å": {"K–W": 3.78, "Cs–K": 3.82}, "lowest_mixture_of_other_formulas": [{"formula": "Cs2WF6", "space_group": "P-3m1", "share_of_atoms": 0.45, "formation_energy_eV_per_atom": -2.988, "structure_is_from": "our own calculations"}, {"formula": "K3WF7", "space_group": "Cm", "share_of_atoms": 0.275, "formation_energy_eV_per_atom": -2.971, "structure_is_from": "Alexandria"}, {"formula": "KF", "space_group": "Fm-3m", "share_of_atoms": 0.25, "formation_energy_eV_per_atom": -2.939, "structure_is_from": "the Materials Project"}, {"formula": "W", "share_of_atoms": 0.025}], "energy_above_that_mixture_meV_per_atom": 37}, "notes_on_the_results": {"notes": ["DFT reaches this structure both by itself and after a learned potential has taken the relaxation's first steps. No distortion of lower symmetry was looked for, except any that an order of spins or orbitals brings, so the crystal may be unstable against one.", "The lowest orders that were compared lie within 1 meV per magnetic atom of each other, so in this method the crystal would order only below about 10 K, if at all, unless other pairs of spins couple more strongly.", "The lowest calculated mixture of competing phases rests on the fitted energy of W, with which that metal's compounds are usually off by 0.1 eV for each of its atoms, and seldom by over 0.3. Alloys and other metal-rich compounds of W are left out in r²SCAN+U, and one of them might lower the mixture.", "The magnetic order is undecided, since the lowest states are too close to rank with confidence.", "The gap depends on the order: in r²SCAN+U and on the same k-points, another state, with opposed spins and no net moment, has a gap that is 0.09 eV wider.", "Occupations of the d shells' natural orbitals, out of 1 for each spin, with U = 3 eV on W: W, majority 0.99 × 2, 0.98, 0.22, 0.21 and minority 0.19 × 2, 0.09 × 2, 0.08.", "The band gap is indirect, from the zone-boundary point k = (0.5, 0, 0) to Γ. Both edges of the gap belong to the majority spin. The least direct gap within one spin lies at Γ. Here k is in the reciprocal axes of the conventional cell."]}, "run_times": {"relaxation_and_ground_state": ["The learned potential PET-MAD, first guess at the structure, which DFT may not use (20 atoms): 18 s on 4 vCPUs (AMD EPYC).", "r²SCAN+U single point, 8 runs (20 atoms): from 22 s (18 k-points, light settings) to 39 s (24 k-points, spin-polarised) on 4 vCPUs (Intel Xeon), summing to 3.9 min.", "r²SCAN+U single point, 10 runs (spin-polarised): from 7 s (40 atoms, 12 k-points, light settings) to 77 s (40 atoms, 60 k-points) on 16 vCPUs, summing to 4.5 min.", "r²SCAN+U relaxation, 2 runs (20 atoms, spin-polarised): 18 s (30 k-points, 8 steps) and 22 s (18 k-points, 5 steps) on 16 vCPUs (Intel Xeon).", "r²SCAN+U single point with band energies, 3 runs (20 atoms, spin-polarised): from 18 s (18 k-points, bands at 13 k-points) to 36 s (120 k-points, bands at 79 k-points) on 16 vCPUs (Intel Xeon), summing to 80 s.", "r²SCAN+U+SOC single point with band energies (20 atoms, 18 k-points, bands at 13 k-points): 45 s on 16 vCPUs (Intel Xeon).", "Together these used 2.2 vCPU-hours."]}}